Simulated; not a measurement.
{"formula": "CoPt", "space_group": "I4_1/amd", "property": "magnetic ground state among collinear orders", "method": {"name": "r²SCAN", "program": "dft", "known_error": "On metals of V to Ni other than oxides and halides in our tests, it told rightly whether a magnet has a net moment or is an antiferromagnet in 82 of 96, made strong magnets' net moments 14% too large on average, and gave moments to 13 of 22 that have no magnetic order. Its competing phases and elements may have used any of our builds. Put on one zero, their energies agreed within 0.13 meV per atom in nine of ten, but about one magnetic run in fifty ended in another state."}, "notes": ["The moments are spins alone, and a site's is that within a sphere whose radius is about 0.4 of its atom's shortest bond.", "The values with spin–orbit coupling rest on a further run, with no atom moved and the spins started along c. All the others leave it out.", "Moments that are too large can reverse the polarisation's sign, as they do in iron.", "r²SCAN puts the magnetic metals Cr, Fe and Co too low in energy beside many of their compounds, so one that has been made can seem unstable, most of all where that element is among its competing phases.", "In our tests r²SCAN made most magnetic metals' net moments too large, a few by over half. A weak moment can be several times too large, and even a large one may not be real."], "caution": "Some of these results are doubtful; see the notes after them.", "structure": {"origin_choice": 2, "cell": {"a": 3.788, "c": 7.453}, "sites": [["Co", "4a", 0, 0.75, 0.125], ["Pt", "4b", 0, 0.25, 0.375]], "relaxed_in": "r²SCAN", "starting_structure": "a calculated one from the Alexandria database"}, "values": {"magnetic_order": "ferromagnetic", "kind_of_order_is_decided_in_this_method": true, "net_moment_μB_per_formula_unit": 2.41, "magnetisation_T": 1.05, "site_moments_μB": {"Co": 2.14, "Pt": 0.42}, "spin_polarisation_at_fermi_level_percent": -55, "with_spin_orbit": {"sizes_of_spin_moments_μB": {"Co": 2.13, "Pt": 0.4}, "net_spin_moment_μB_per_formula_unit": 2.38}, "without_it_on_the_same_k_points": {"sizes_of_spin_moments_μB": {"Co": 2.14, "Pt": 0.42}, "net_spin_moment_μB_per_formula_unit": 2.41}, "list_of_orders": [{"order": "parallel spins", "energy_meV_per_magnetic_atom": 0}, {"order": "spins opposed in 1/4 of the Co–Co pairs at 2.66 Å and 3/4 at 5.89 Å", "energy_meV_per_magnetic_atom": 104}, {"order": "spins opposed in 1/4 of the Co–Co pairs at 2.66 Å and 1/4 at 5.89 Å", "energy_meV_per_magnetic_atom": 121}, {"order": "spins opposed in 3/4 of the Co–Co pairs at 2.66 Å and 1/4 at 5.89 Å", "energy_meV_per_magnetic_atom": 159}, {"order": "spins opposed in all of the Co–Co pairs at 2.66 Å and all at 5.89 Å", "energy_meV_per_magnetic_atom": 213}]}, "measured": ["Measured on CoPt (CuAuI type, P4/mmm): ordered moment 1.6 μB (for Co, ordered).", "Measured on CoPt (P4/mmm): ordered moment 0.3 μB (for Pt).", "Measured on CoPt (P4/mmm): ordered moment 1.7 μB (for Co, on a powder).", "Measured on CoPt (P4/mmm): ordered moment 1.7 μB (powder, for Co, neutron diffraction).", "Measured on CoPt (CuAuI type, P4/mmm): ordered moment 0.25 μB (for Pt, ordered).", "Measured on CoPt (L1_0, P4/mmm): saturation magnetisation 1.01 T (298 K).", "Measured on CoPt (L1_0, P4/mmm): saturation magnetisation 1.02 T.", "Measured on CoPt (L1_0, P4/mmm): saturation magnetisation 1.01 T.", "Measured on CoPt (tetragonal, P4/mmm): saturation moment per atom 1.18 μB (low temperature).", "Measured on CoPt (tetragonal, P4/mmm): saturation moment per atom 1.18 μB."], "ground_state": {"method": "r²SCAN", "program": "dft", "energy_above_hull_meV_per_atom": 43}, "notes_on_the_results": {"notes": ["By their coarse meshes of k-points, the list's energies can be several meV off.", "The polarisation is averaged over about 0.1 eV, and is negative since it favours the minority spin.", "Another structure of this formula, a measured one (COD 1525472) in space group P4/mmm, lies 40 meV per atom below the crystal.", "This is the lowest state found from ten collinear starts. The list's distances and energies, per Co, are from rougher runs with fewer k-points, on the structure relaxed from parallel spins. With the two compared states relaxed and with the full k-points, the best other state lies 94 meV per Co higher. The list leaves out further states, from +163 up."]}}